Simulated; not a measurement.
{"formula": "Ti2MoIn", "space_group": "P4/mmm", "property": "optical response and colour of a metal", "method": {"name": "r²SCAN", "program": "dft", "known_error": "In our tests on 21 metals, its reflectance near 633 nm missed the measured one by 4 percentage points in the median, but by 19 to 28 in copper, TiN and AuAl₂, and in an earlier test by 38 in VN."}, "notes": ["The spectrum is that of independent particles, without local fields or spin–orbit coupling. The free electrons' damping isn't calculated, but taken as 0.1 eV. The transitions between bands are smeared by 0.1 eV, and their lifetimes, which would smooth peaks and dips, are left out.", "A reflectance is a flat surface's at normal incidence, and the colour is that of its mirror reflection in daylight. They and ε are means over polarisations. The film is free-standing and has that mean ε, and the sunlight is AM1.5G. The sphere is far smaller than the wavelength, and a value for a range is a mean over photon energy.", "The lowest plasmon is taken as the first energy at which ε₁ rises through zero with an ε₂ under 2, or under 5 if that zero is sharp. The strongest peak of energy loss can lie far higher. Over 8 eV ε₁ often grazes zero, so the plasmon can be many eV wide, and another zero could have counted. Its energy hasn't been tested against measurement."], "values": {"unscreened_plasma_energy_of_free_electrons_eV": 3.72, "least_unscreened_plasma_energy_over_polarisations_eV": 3.48, "polarisation_of_plasmon_and_onset": "none, as they are those of the mean ε", "lowest_plasmon_eV": 14.38, "interband_onset_eV": null, "reflectance_percent": {"450 nm": 53, "550 nm": 55, "633 nm": 53, "650 nm": 53}, "permittivity_at_633_nm": {"ε1": 14, "ε2": 27}, "interband_ε2": {"0.5 eV": 35, "0.75 eV": 24, "1 eV": 26, "1.25 eV": 25, "1.5 eV": 24, "2 eV": 28, "3 eV": 24, "5 eV": 12}, "colour_CIELAB": {"L*": 79, "a*": 0, "b*": 1, "C*": 1}, "sunlight_absorbed_by_an_opaque_piece_percent": 46, "daylight_through_a_10_nm_film_percent": 16, "width_of_hyperbolic_range_eV": 0.0, "absorption_of_a_small_sphere_in_water_um2_per_um3": {"400 to 700 nm": 9.1, "700 to 1350 nm": 3.9}, "mean_interband_ε2_from_800_to_2500_nm": 26}, "structure": {"cell": {"a": 3.294, "c": 6.409}, "sites": [["Ti", "2g", 0, 0, 0.2189], ["Mo", "1c", 0.5, 0.5, 0], ["In", "1d", 0.5, 0.5, 0.5]], "relaxed_in": "r²SCAN", "starting_structure": "a calculated one from the Open Quantum Materials Database"}, "ground_state": {"method": "r²SCAN", "program": "dft", "energy_above_hull_meV_per_atom": 0, "magnetic_order": "none"}, "notes_on_the_results": {"notes": ["The free electrons' plasma energy is 3.72 eV (3.8 across c and 3.5 along c). The mean ε₁ first rises through zero at 0.66 eV, but with an ε₂ of 27 that is too damped to count as a plasmon. The lowest zero that is sharp, or has little loss, is the plasmon at 14.38 eV.", "Up to 8 eV, the mean ε₂ of the transitions between bands has local peaks of 38 at 0.4 eV and 28 at 2.1 eV. It is already over 1 at 0.3 eV, the lowest energy that is looked at, so no onset is given. A clear window, in which it stays under 1 just above the plasmon, is looked for only where the plasmon lies under 5 eV.", "At 633 nm, depending on the polarisation, it reflects 51% across c and 59% along c, a contrast of 8 points.", "The absorption of a small sphere of it in water has no strong, clear peak between 0.5 and 5 eV, but rises to 44 μm² per μm³ by 5 eV. The sphere's plasmon needs ε₁ near −3.5 and a small ε₂.", "From 3.04 eV to 3.56 eV, ε₁ is negative for one polarisation and positive for another, and that is the widest of several such stretches. But to count as hyperbolic it has to be larger in size than ε₂ in both, and no such range is 0.05 eV wide. Within that stretch it comes nearest at 3.40 eV, where ε is −1.5 + 19i across c and 2.2 + 25i along c."]}, "run_times": {"this_property": ["r²SCAN single point with independent-particle optics (4 atoms, 968 k-points, 37 empty bands): 5.7 min on 4 vCPUs (AMD EPYC)."]}}